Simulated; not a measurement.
{"formula": "Au2P2S6", "space_group": "C2/m", "property": "electric field gradients and quadrupole couplings", "method": {"name": "r²SCAN+rVV10", "program": "dft", "known_error": "These runs use's own PAW data, which differ from the ground state's."}, "notes": ["The gradients are for atoms at rest. Vzz is the tensor's principal value of largest size. A coupling is the size of eQVzz/h, for the isotope's tabulated quadrupole moment Q (Stone, IAEA, INDC(NDS)-0833, 2021). A site's number counts its element's sites in the structure's order.", "Spin–orbit coupling is left out, which can move the gradients at and beside Au. In our tests it moved some heavy elements' by next to nothing, and Bi's in Bi₂Se₃ by over half."], "caution": "Some of these results are doubtful; see the notes after them.", "structure": {"cell": {"a": 6.427, "b": 10.285, "c": 7.199, "beta": 114.42}, "sites": [["Au", "4g", 0, 0.1827, 0], ["P", "4i", 0.4599, 0, 0.8314], ["S", "4i", 0.2375, 0, 0.2117], ["S", "8j", 0.2155, 0.3366, 0.2775]], "relaxed_in": "r²SCAN+rVV10", "starting_structure": "a calculated one from the Open Quantum Materials Database"}, "values": {"sites": {"Au": {"Vzz_1e21_V_per_m2": 14.1, "asymmetry": 0.19, "Vzz_axis": "at 89° to its shortest bond (to S)", "isotope": "197Au", "quadrupole_coupling_size_MHz": 186, "highest_NQR_line_MHz": 93.8}, "P": {"Vzz_1e21_V_per_m2": 2.75, "asymmetry": 0.23}, "S1": {"Vzz_1e21_V_per_m2": 12.7, "asymmetry": 0.87, "isotope": "33S", "quadrupole_coupling_size_MHz": 21.2, "highest_NQR_line_MHz": 11.9}, "S2": {"Vzz_1e21_V_per_m2": -16.8, "asymmetry": 0.86, "isotope": "33S", "quadrupole_coupling_size_MHz": 28.2, "highest_NQR_line_MHz": 15.7}}}, "ground_state": {"method": "r²SCAN+rVV10", "program": "dft", "energy_above_hull_meV_per_atom": 38, "magnetic_order": "none"}, "notes_on_the_results": {"notes": ["By Löwdin's projections in the DFT code, Au's d orbitals hold 9.56 electrons, and dxy + dx²−y² − (dxz + dyz)/2 − dz² is −0.28, with z along the axis of Vzz. These counts move charge from anions to cations, so they compare only between sites with like neighbours, and to about 0.03 electron. A positive imbalance makes Vzz more positive, but uneven p orbitals, which aren't counted, often outweigh it.", "The gradient at Au is less sure than the known error says. Those of linear gold(I) were 11 to 38% too small, and those of square-planar gold(III) up to 1.9 mm/s off, most of all where the measured one is near zero.", "At P, S1 and S2, a coarser mesh of k-points may change the gradient by up to a quarter, or by 0.04 × 10²¹ V/m² where it is small.", "Where the asymmetry is near 1, Vzz's sign and axis say little.", "The remaining notes are on the crystal's structure and ground state.", "The ground state's bands, in r²SCAN+rVV10, touch or overlap only slightly, and that functional can close a real gap."]}, "run_times": {"this_property": ["r²SCAN+rVV10 single point with electric field gradients (10 atoms, 2,028 k-points): 19 s on 16 vCPUs (Intel Xeon).", "r²SCAN+rVV10 single point with electric field gradients on a coarser k-mesh as a check (10 atoms, 1,000 k-points): 74 s on 4 vCPUs (Intel Xeon).", "r²SCAN+rVV10 single point (10 atoms, 448 k-points): 13 s on 16 vCPUs (AMD EPYC).", "Together these used 13 vCPU-minutes."]}}